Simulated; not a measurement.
{"formula": "Tl2MnF5·H2O", "space_group": "Cmcm", "property": "refractive index and optical absorption", "method": {"name": "r²SCAN+U+rVV10 by independent particles, moved to HSE06's gap, without excitons, local fields, phonons or spin–orbit coupling", "program": "dft", "known_error": "We have no test on magnets, and in our tests on 54 other crystals with direct gaps over 1.2 eV, it missed the refractive index measured below the gap by 3% on average."}, "notes": ["In a magnet one shift for all transitions is crude, and those within an ion's own shell, which colour many such crystals, are missing. If p, d or f levels of Tl form a band edge, spin–orbit coupling mixes them, which can brighten a weak or forbidden transition, though not one that parity forbids, and can shrink the spread between polarisations.", "The onsets share the error of HSE06's gap. In our tests on 44 magnetic insulators of 3d metals, HSE06 missed the measured gap, mostly an edge of absorption, by 0.7 eV on average, and was usually too wide.", "Coordinates of k are in the reciprocal axes of the conventional cell.", "The remaining notes are on the crystal's structure and ground state.", "In our tests on five chlorides and bromides, the gap in r²SCAN with a U was up to 1.5 eV too narrow. We have tested no fluoride, whose gap may be several eV too narrow.", "r²SCAN+U+rVV10 can choose the wrong magnetic order, or give one to a crystal that really has none."], "values": {"refractive_index_at_long_wavelengths": 1.76, "electronic_permittivity": 3.1, "refractive_index_at_589_nm": 1.79, "refractive_index_at_589_nm_by_polarisation": {"along a": 1.81, "along b": 1.81, "along c": 1.75}, "birefringence_at_long_wavelengths": 0.059, "birefringence_at_589_nm": 0.065, "abbe_number": 35, "onset_of_direct_absorption_at_1_per_μm_eV": 3.93, "onset_above_band_gap_eV": 0.55, "onset_of_direct_absorption_at_10_per_μm_eV": 5.99, "direct_absorption_at_589_nm_per_μm": 0, "efficiency_of_an_ideal_solar_cell_0.5_μm_thick_by_direct_absorption_percent": 0.2}, "structure": {"cell": {"a": 9.336, "b": 7.719, "c": 8.394}, "sites": [["Tl", "8g", 0.2112, 0.293, 0.25], ["Mn", "4a", 0, 0, 0], ["O", "4c", 0, 0.5426, 0.25], ["H", "8f", 0, 0.3816, 0.6565], ["F", "4c", 0, -0.0048, 0.25], ["F", "8e", 0.1988, 0, 0], ["F", "8f", 0, 0.243, 0.005]], "relaxed_in": "r²SCAN+U+rVV10 (U = 1.7 eV on Mn)", "starting_structure": "a calculated one from the Materials Project"}, "ground_state": {"method": "r²SCAN+U+rVV10", "program": "dft", "energy_above_hull_meV_per_atom": 0, "magnetic_order": "antiferromagnetic"}, "notes_on_the_results": {"notes": ["Every transition is moved up by 1.29 eV, which makes the least direct gap 3.38 eV, as in HSE06. That is also its band gap.", "The transition across r²SCAN+U+rVV10's least direct gap, at the zone-boundary point k = (1, 0, 0.5), is forbidden or nearly so: its Kane energy 2|p|²/m is under 0.01 eV. The first transition at that point whose mean Kane energy is 1 eV or more lies 2.73 eV higher.", "Direct absorption that is under 1 per μm, but can still matter in a thick piece, begins at the least direct gap of 3.38 eV.", "Some polarisation reaches 1 per μm at 3.83 eV, and each has done so by 4.11 eV. But they don't all reach it at once until 5.77 eV. By axis, it is first reached at 3.89 eV along a, 3.83 eV along b and 4.11 eV along c.", "Up to 10 eV, the mean ε₂, smoothed, has peaks of 4.4 at 7.6 eV, 4.0 at 8.4 eV and 4.3 at 9.5 eV."]}, "run_times": {"this_property": ["HSE06 single point (22 atoms, 32 k-points, spin-polarised): 46 s on 16 vCPUs (AMD EPYC).", "r²SCAN+U+rVV10 single point with independent-particle optics, 2 runs (22 atoms, 128 k-points, spin-polarised): 45 s (1 k-point for the optics, 42 empty bands) and 24 min (76 empty bands) on 16 vCPUs (AMD EPYC).", "Together these used 6.9 vCPU-hours."]}}